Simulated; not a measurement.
{"formula": "WO3", "space_group": "P2_1/c", "property": "surface energy and band edges", "of": {"face": "(0 0 1)", "termination": "O, with WO2 at 1.72 Å beneath it as cut"}, "method": {"name": "r²SCAN on a slab, with HSE06 for the band edges that are marked so", "program": "dft", "known_error": "In our tests on ten faces, ionisation energies were on average 0.4 eV off in HSE06 and 0.8 in r²SCAN, and up to 1.1 and 1.7 too low (MgO), and seven faces' affinities 0.3 and 0.4 eV off on average, and up to 0.9 and 1.2; the surface energy is untested."}, "notes": ["The band edges are the crystal's own, and leave out the face's states in the gap.", "The cut isn't flat, but goes round some atoms.", "The cut breaks 7.3 W–O (2.18 Å) bonds per nm², for the two new faces together.", "The slab is bare and stoichiometric. A learned potential (PET-OMat) chose its cut and starting positions, from which r²SCAN relaxed it, with its middle held. A reconstruction may have been missed.", "The values leave out spin–orbit coupling.", "The remaining notes are on the crystal's structure and ground state.", "The gap in r²SCAN is typically 20 to 30% too narrow, by our tests."], "values": {"surface_energy_J_per_m2": 0.43, "ionisation_energy_eV": 8.3, "electron_affinity_eV": 6.08, "ionisation_energy_hse06_eV": 9.06, "electron_affinity_hse06_eV": 5.95, "gap_at_face_eV": 1.33, "filled_surface_states_above_valence_top_eV": 0.19, "empty_surface_states_below_conduction_bottom_eV": 0.7, "tensile_surface_stress_averaged_over_directions_N_per_m": 1.3, "outer_atoms_move_out_from_slab_middle_A": {"O": 0.18}}, "structure": {"cell": {"a": 5.285, "b": 5.193, "c": 7.741, "beta": 91.37}, "sites": [["W", "4e", 0.2458, 0.2351, 0.2139], ["O", "4e", 0.0394, 0.5371, 0.2827], ["O", "4e", 0.2482, 0.1848, 0.4941], ["O", "4e", 0.4688, 0.5314, 0.7173]], "relaxed_in": "r²SCAN", "starting_structure": "a calculated one from the Materials Project", "slab": {"atoms": 48, "thickness_A": 23.2, "surface_cell": {"a": 5.19, "b": 5.29, "gamma": 90.0}}}, "ground_state": {"method": "r²SCAN", "program": "dft", "energy_above_hull_meV_per_atom": 0, "magnetic_order": "none"}, "run_times": {"this_property": ["The learned potential PET-OMat, first guess at the structure, which DFT may not use (16 atoms): 14 s on 4 vCPUs (AMD EPYC).", "The learned potential PET-OMat, screening and relaxations of candidate slabs, 3 runs (at most 128 atoms): from 1.9 min (1 face) to 15 min (13 faces) on 16 vCPUs, summing to 23 min.", "r²SCAN relaxation in a fixed cell, 6 runs (cell with vacuum): from 55 s (32 atoms, 16 k-points, 8 steps) to 9.6 min (96 atoms, 8 k-points, 6 steps) on 16 vCPUs, summing to 23 min.", "r²SCAN single point, 5 runs (cell with vacuum): from 17 s (48 atoms, 16 k-points) to 1.7 min (96 atoms, 8 k-points) on 16 vCPUs, summing to 3.5 min.", "r²SCAN single point, 7 runs: from 5 s (16 atoms, 4×4×4 k-mesh) to 36 s (32 atoms, 12 k-points, cell with vacuum) on 4 vCPUs (AMD EPYC), summing to 1.8 min.", "r²SCAN single point with band energies, 3 runs (cell with vacuum): from 39 s (48 atoms, 16 k-points, bands at 38 k-points) to 3.6 min (96 atoms, 8 k-points, bands at 18 k-points) on 16 vCPUs (AMD EPYC), summing to 5.6 min.", "r²SCAN single point with band energies, 2 runs (16 atoms, bands at 1 k-point): 5 s (48 k-points) and 5 s (32 k-points) on 4 vCPUs (AMD EPYC).", "HSE06 single point with band energies (16 atoms, 48 k-points, bands at 2 k-points): 74 s on 16 vCPUs (AMD EPYC).", "HSE06 single point, 3 runs (cell with vacuum): from 2.4 min (32 atoms, 6 k-points) to 14 min (64 atoms, 3 k-points) on 16 vCPUs (AMD EPYC), summing to 21 min.", "Together these used 21 vCPU-hours.", "These runs were for 3 cuts of its faces together."]}}